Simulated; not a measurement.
{"formula": "PbCuF5", "space_group": "C2/c", "property": "refractive index and optical absorption", "method": {"name": "r²SCAN by independent particles, moved to HSE06's gap, without excitons, local fields, phonons or spin–orbit coupling", "program": "dft", "known_error": "We have no test on magnets, and in our tests on 54 other crystals with direct gaps over 1.2 eV, it missed the refractive index measured below the gap by 3% on average."}, "notes": ["The onsets share the error of HSE06's gap. In our tests on 44 magnetic insulators of 3d metals, HSE06 missed the measured gap, mostly an edge of absorption, by 0.7 eV on average, and was usually too wide.", "Coordinates of k are in the reciprocal axes of the conventional cell.", "The remaining notes are on the crystal's structure and ground state.", "r²SCAN can choose the wrong magnetic order, or give one to a crystal that really has none."], "caution": "Some of these results are doubtful; see the notes after them.", "values": {"refractive_index_at_long_wavelengths": 2.44, "electronic_permittivity": 5.96, "refractive_index_at_589_nm": 2.28, "refractive_index_at_589_nm_by_polarisation": {"nearly perpendicular to the bc plane": 2.55, "at 5° from c": 2.2, "along b": 2.26}, "birefringence_at_long_wavelengths": 0.8, "birefringence_at_589_nm": 0.355, "abbe_number": null, "onset_of_direct_absorption_at_1_per_μm_eV": 1.49, "onset_above_band_gap_eV": 0.0, "onset_of_direct_absorption_at_10_per_μm_eV": 1.86, "direct_absorption_at_589_nm_per_μm": 46, "efficiency_of_an_ideal_solar_cell_0.5_μm_thick_by_direct_absorption_percent": 32.1}, "structure": {"cell": {"a": 9.191, "b": 6.723, "c": 7.667, "beta": 114.71}, "sites": [["Pb", "4e", 0, 0.4545, 0.25], ["Cu", "4a", 0, 0, 0], ["F", "4e", 0, 0.0577, 0.25], ["F", "8f", 0.0145, 0.2797, 0.9697], ["F", "8f", 0.2231, 0.0218, 0.614]], "relaxed_in": "r²SCAN", "starting_structure": "a calculated one from the Alexandria database"}, "ground_state": {"method": "r²SCAN", "program": "dft", "energy_above_hull_meV_per_atom": 55, "magnetic_order": "antiferromagnetic"}, "notes_on_the_results": {"notes": ["Every transition is moved up by 1.28 eV, which makes the least direct gap 1.49 eV, as in HSE06. That is also its band gap.", "The transition across r²SCAN's least direct gap, at the zone-boundary point k = (1, 0, −0.5), is weak: its Kane energy 2|p|²/m is 0.14 eV, as a mean over polarisations. No transition at that point up to 3.0 eV higher has a mean Kane energy of 1 eV.", "Some polarisation reaches 1 per μm at 1.49 eV, and at 1.70 eV all of them do, a spread of 0.21 eV. The first polarisation lies along a and the last nearly perpendicular to the ab plane, 86° apart.", "Up to 8 eV, the mean ε₂, smoothed by 0.1 eV, has 5 peaks, of which the lowest in energy and the most prominent are 9.9 at 2.0 eV, 13 at 2.6 eV, 1.2 at 4.8 eV and 1.2 at 5.8 eV.", "Light of 589 nm lies above the direct gap, so the index there is the real part of a complex one, which we haven't tested and which can change fast with the wavelength. The mean index doesn't rise from 656 nm to 486, where it is 3.81 and 3.29, so it has no Abbe number.", "Sunlight (AM1.5G) offers 29.2 mA/cm² above the band gap of 1.49 eV, of which a film 500 nm thick on a mirror, with no reflection at its front, absorbs 29.1. With only the radiative loss of a perfect absorber with that gap, a film's efficiency would be 32.1%. That is as uncertain as the absorption near the edge.", "The shift exceeds the gap that it corrects, so the strength of the absorption near the edge is uncertain. Where that absorption is strong, the index is uncertain too, even at long wavelengths. In a magnet one shift for all transitions is crude, and those within an ion's own shell, which colour many such crystals, are missing. If p, d or f levels of Pb form a band edge, spin–orbit coupling mixes them, which can brighten a weak or forbidden transition, though not one that parity forbids, and can shrink the spread between polarisations.", "The remaining notes are on the crystal's structure and ground state.", "Against the structure on which the magnetic orders were first compared, the lowest one's relaxation strains the crystal by up to 2.4% and shifts atoms by up to 0.05 Å.", "Without a U, the gap in r²SCAN of a compound with moments on an open d shell can be several times too narrow."]}, "run_times": {"this_property": ["HSE06 single point with band energies (14 atoms, 36 k-points, bands at 7 k-points, spin-polarised): 43 s on 16 vCPUs (Intel Xeon).", "r²SCAN single point with independent-particle optics (14 atoms, 432 k-points, 216-point k-mesh for the optics, 114 bands, k·p interpolation between the k-points, spin-polarised): 2.6 min on 16 vCPUs (Intel Xeon).", "r²SCAN single point with independent-particle optics (14 atoms, 432 k-points, 1 k-point for the optics, 17 empty bands, spin-polarised): 3.8 min on 16 vCPUs (Intel Xeon).", "Together these used 1.9 vCPU-hours."]}}